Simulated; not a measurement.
{"formula": "Mg2Be3(PO4)3(OH)·6H2O", "space_group": "P6_3", "property": "spin–orbit splittings at the band edges", "method": {"name": "r²SCAN with spin–orbit coupling", "program": "dft", "known_error": "In our tests on 11 semiconductors with no atom heavier than tellurium, r²SCAN's split-off energies were typically 5% under the measured ones (in Carrier and Wei, arXiv:cond-mat/0403409), while its gaps are usually too narrow, and its spin splittings have had only one test against measurement (Sakano et al., arXiv:1205.3005)."}, "notes": ["The bands, and so the gap, were made self-consistent with spin–orbit coupling, with no atom moved.", "The remaining notes are on the crystal's structure and ground state.", "The gap in r²SCAN is typically 20 to 30% too narrow, by our tests."], "values": {"r²SCAN_gap_without_the_coupling_eV": 6.23, "r²SCAN_gap_with_the_coupling_eV": 6.23, "valence_top_at": "Γ", "conduction_bottom_at": "Γ", "valence_spin_splitting_meV": 1, "valence_spin_splitting_coefficient_α_eV_Å": "under 0.05", "conduction_spin_splitting_meV": 0, "conduction_spin_splitting_coefficient_α_eV_Å": "under 0.05"}, "structure": {"cell": {"a": 9.918, "c": 8.091}, "sites": [["Mg", "2b", "1/3", "2/3", 0.0008], ["Mg", "2b", "1/3", "2/3", 0.3543], ["Be", "6c", 0.0783, 0.1949, 0.8261], ["H", "2a", 0, 0, 0.5], ["H", "6c", 0.0708, 0.4647, 0.8861], ["H", "6c", 0.0789, 0.6233, 0.8307], ["H", "6c", 0.1182, 0.3973, 0.5125], ["H", "6c", 0.1603, 0.5366, 0.6291], ["P", "6c", 0.1255, 0.3146, 0.1494], ["O", "2a", 0, 0, 0.3802], ["O", "6c", 0.0044, 0.7395, 0.7815], ["O", "6c", 0.0115, 0.7997, 0.1653], ["O", "6c", 0.0559, 0.2896, 0.9741], ["O", "6c", 0.1401, 0.5703, 0.8447], ["O", "6c", 0.1642, 0.5097, 0.5135], ["O", "6c", 0.242, 0.4873, 0.1741]], "relaxed_in": "r²SCAN", "starting_structure": "a calculated one from the Materials Project"}, "ground_state": {"method": "r²SCAN", "program": "dft", "energy_above_hull_meV_per_atom": 0, "magnetic_order": "none"}, "notes_on_the_results": {"notes": ["Without the coupling, neither edge is a threefold level that lies clear of the other bands, so no split-off energy is given.", "Spins at the valence edge: the band's two branches lie within 1 meV of each other. Near Γ they have no splitting that is linear in k, or one with a coefficient under 0.05 eV Å.", "Spins at the conduction edge: the band's two branches lie within 1 meV of each other. Near Γ they have no splitting that is linear in k, or one with a coefficient under 0.05 eV Å."]}, "run_times": {"this_property": ["r²SCAN+SOC single point with band energies (80 atoms, 3×3×3 k-mesh, with a search for the band edges over many further k-points): 2.6 min on 16 vCPUs (AMD EPYC)."]}}